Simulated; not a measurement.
{"step": "HCOOH* → HCOO* + H*", "covered_by": "acac*, 3 in the cell, or 1.8 a nm²", "abbreviations": {"acac": "acetylacetonate, C5H7O2"}, "face": "Ru(10-15)", "about": "Part of a network of reactions for the thermal atomic layer deposition of Ru on itself. The slab was cut from the crystal at rev-vdW-DF2's lattice (a = 2.711, c = 4.276 Å), and is 7.2 Å thick, with its lowest 50% of atoms held. It has narrow (0001) terraces, between steps of both close-packed sorts. In rev-vdW-DF2's tests of this slab with Cl, CO and an adatom, a finer k-mesh than the energies' moved an energy of adsorption by up to 0.01 eV (0.6%), a wider cell (where the site was the same) by 0.01 eV (0.6%), and more held layers by 0.13 eV (7.0%), where the percentages are of those energies' mean size.", "method": "Plane-wave PAW DFT in our DFT code. rev-vdW-DF2 made the structures and vibrations, from starts that learned potentials proposed, and r²SCAN+rVV10, optB88-vdW and RPBE are single points on those structures. optB88-vdW is close kin to rev-vdW-DF2, so their agreement shows little. RPBE has no dispersion, so it binds large fragments too weakly, to the slab and to each other. A star marks what is adsorbed. Energies are electronic, with no zero-point energy unless they say so. PET-MAD ran with D3 dispersion. The slab is Ru100, with its lowest 50 atoms held, in a cell of 1.69 nm² by 25 Å, with a dipole correction. Its k-mesh is 2×2 shifted for structures and 2×2 shifted for energies, which are extrapolated from a Gaussian smearing of 0.2 eV. Each energy had a search for lower electronic states. rev-vdW-DF2's also tested for a magnet, and the other methods have spin only where it found one. In a bond or a structure the slab's atoms are marked (s) and the layer's (l), and z is from the slab's highest atom under the layer alone. Atoms count as bonded within 1.22 times the sum of their covalent radii plus 0.1 Å, and hollows of different stacking aren't told apart. Wavenumbers are with the slab held still, so by the reduced mass the stretch of a bond to one of its atoms is too low, by up to about half where that atom is much the lighter. The layer is held still too, so the stretch of a heavy atom's bond to one of its light atoms can be several times too low. The layer's copies are spectators, and whatever the equation names is added to them. Every structure has that same count, which stay whole on the slab but are arranged anew, and its energy is taken against the layer alone, as its own search arranged it, which needn't be the lowest way. What is added can squeeze the spectators into the rest of a small cell, which can cost more than on a wide face at this coverage. Only a metal atom that is added, bare or in a complex, may bond to spectators, and not if one of its ligands is their like. Any other bond to one counts as another species, and so as another step. Whether such a layer would form, or last at a process's temperature, isn't tested here. Each reactant and product is at its lowest found, in a cell of its own with the whole layer.", "the_layer_alone_in_rev-vdW-DF2": {"copies_by_their_bonds": {"C to 1 Ru (×2); O to 1 Ru; O to 2 Ru": 1, "O to 2 Ru (×2)": 1, "C to 1 Ru (×2); O to 1 Ru (×2)": 1}}, "search": "The learned potential PET-MAD began 18 scans and 40 guesses with the bonds half made, tried tops in 64 further arrangements of the spectators, and refined the lowest. Another search began from a low pose of HCOOH* that DFT had relaxed, and DFT also tried pulling that apart. DFT tried only the lowest few paths, and a lower one may exist. Moves between sites, of the spectators too, are taken to be faster than the step.", "known_errors": ["Against 15 barriers of small molecules on Ru, Rh, Ir and NiAl, derived from measurements (three are those of functionals that match molecular beams, one of them RPBE), the mean absolute error was 0.41 eV (46% of the mean size) in rev-vdW-DF2, 0.50 (55%) in r²SCAN+rVV10, 0.35 (39%) in optB88-vdW and 0.16 (18%) in RPBE. On average rev-vdW-DF2 put the 7 from the gas 0.56 eV (77%) too low, the 5 splittings on the surface 0.29 eV (31%) too low and the 3 recombinations 0.28 eV (22%) too high. In rev-vdW-DF2, 29 differences between them of over 0.2 eV (0.87 on average) were 58% off, and 86% had the right sign. So rev-vdW-DF2 missed our pass mark (0.2 eV and 25%, with differences under 50% off and 85% right in sign). RPBE met it. Trends between faces are barely tested. No measured case had a halogen, a precursor or a large ligand, or was on Mo or a silicide.", "That check is of clean faces. Among spectators only two values were checked, water's binding among O on Ru and CO's barrier to burning among O on Rh (with 0.44 of a layer, against the measured 0.5), and the mean absolute error was 0.18 eV (20% of the mean size) in rev-vdW-DF2, 0.33 (37%) in r²SCAN+rVV10, 0.18 (21%) in optB88-vdW and 0.27 (30%) in RPBE. These are too few for a pass.", "A lower arrangement may exist. A fragment that is no step's reactant has seldom had such a start.", "Of 161 random states and tops on covered faces, a search twice as long from another seed found one lower by over 0.1 eV for 29 (18%), by 1.12 eV at most, and only a higher one for 25. It found one for 1 of the 2 that had none.", "In 14 random cases with no spin in the narrower cells, VASP's r²SCAN+rVV10 gave the saddles' heights over their two ends within 0.008 eV of this program's on average (1.0% of their mean size), and 0.04 eV at worst."], "outcome": "The top is a saddle that was converged on DFT's forces, with a negative curvature along its mode. DFT relaxations from its two sides gave the structures before and after it. Those could stop at 0.05 eV/Å, so either may be a shelf and no true minimum.", "top_above_the_reactants_eV": {"covered": {"rev-vdW-DF2": 0.44, "r²SCAN+rVV10": 0.52, "optB88-vdW": 0.44, "RPBE": 0.24, "range": "0.28 eV, 68% of their mean size (0.08 eV without RPBE)"}}, "top_above_the_free_molecule_eV": {"covered": {"rev-vdW-DF2": -1.12, "r²SCAN+rVV10": -1.34, "optB88-vdW": -1.03, "RPBE": -0.06, "range": "1.28 eV, 144% of their mean size (0.31 eV without RPBE)", "signs": "agree"}, "clean": {"rev-vdW-DF2": -0.83, "r²SCAN+rVV10": -1.0, "optB88-vdW": -0.85, "RPBE": -0.14}}, "top_above_the_products_eV": {"covered": {"rev-vdW-DF2": 1.6, "r²SCAN+rVV10": 1.73, "optB88-vdW": 1.63, "RPBE": 1.57, "range": "0.16 eV, 10% of their mean size (0.13 eV without RPBE)"}, "clean": {"rev-vdW-DF2": 1.73, "r²SCAN+rVV10": 1.92, "optB88-vdW": 1.74, "RPBE": 1.72}}, "reaction_energy_eV": {"covered": {"rev-vdW-DF2": -1.16, "r²SCAN+rVV10": -1.21, "optB88-vdW": -1.19, "RPBE": -1.33, "range": "0.17 eV, 14% of their mean size (0.05 eV without RPBE)", "signs": "agree"}}, "rise_of_the_top_from_the_clean_face_eV": {"rev-vdW-DF2": -0.28, "r²SCAN+rVV10": -0.35, "optB88-vdW": -0.18, "RPBE": 0.08, "range": "0.43 eV, 193% of their mean size (0.17 eV without RPBE)", "signs": "differ, but only by RPBE's"}, "rates": {"about": "By transition-state theory, at kT/h over the highest in free energy of the top and the two sides, with no tunnelling, diffusion or count of equivalent paths. Where two fragments meet, a constant is per site, and is to be multiplied by both coverages. The adsorbate's atoms vibrate harmonically on a rigid slab, with imaginary modes and those under 50 cm⁻¹ raised to that, which understates the entropy of what is loosely bound. They leave out the layer's own vibrations and the entropy of its arrangements.", "°C": [200, 300, 400], "forward": {"rev-vdW-DF2_zero_point_change_to_the_top_eV": -0.19, "rev-vdW-DF2_prefactor_over_the_top_at_300_°C_per_s": "6.9e+13", "log10_rate_constant_per_s": {"rev-vdW-DF2": [11.0, 11.6, 12.0], "r²SCAN+rVV10": [10.2, 10.9, 11.4], "optB88-vdW": [11.1, 11.6, 12.0], "RPBE": [13.0, 13.1, 13.1], "range": [2.8, 2.2, 1.7], "range_without_RPBE": [0.9, 0.7, 0.6]}}, "backward": {"rev-vdW-DF2_zero_point_change_to_the_top_eV": -0.08, "rev-vdW-DF2_prefactor_over_the_top_at_300_°C_per_s": "3.4e+13", "log10_rate_constant_per_s": {"rev-vdW-DF2": [-2.7, 0.2, 2.2], "r²SCAN+rVV10": [-4.2, -1.0, 1.2], "optB88-vdW": [-3.1, -0.1, 2.0], "RPBE": [-2.7, 0.1, 2.0], "range": [1.5, 1.2, 1.0], "range_without_RPBE": [1.5, 1.2, 1.0]}}, "from_the_gas": {"about": "Of an ideal gas that is trapped at every collision, and then either leaves or takes this step, on 15 sites a nm². It assumes a free way to where the path begins, which may be a ready hole in the layer, so the real chance may be orders of magnitude lower.", "collisions_per_site_and_s_at_10_Pa": [12000.0, 11000.0, 10000.0], "log10_chance_per_collision_if_the_way_in_is_free": {"rev-vdW-DF2": [0.0, 0.0, 0.0], "r²SCAN+rVV10": [0.0, 0.0, 0.0], "optB88-vdW": [0.0, 0.0, 0.0], "RPBE": [-1.6, -2.0, -2.2], "range": [1.6, 2.0, 2.2], "range_without_RPBE": [0.0, 0.0, 0.0]}}}, "in_rev-vdW-DF2": {"apart": {"HCOOH*": "O to 1 Ru (×2); C to 1 Ru", "H*": "H to 3 Ru", "HCOO*": "O to 1 Ru (×2)"}, "along_the_path": {"before": {"eV_against_the_top_on_the_structures_mesh": -0.15, "parting_O4–H5_Å": 1.04, "bonded": "O to 1 Ru"}, "top": {"eV_against_the_top_on_the_structures_mesh": 0.0, "parting_O4–H5_Å": 1.33, "bonded": "O to 1 Ru"}, "after": {"eV_against_the_top_on_the_structures_mesh": -1.18, "parting_O4–H5_Å": 2.47, "bonded": "O to 1 Ru (×2); H to 3 Ru"}}, "at_the_top": {"bonds_to_the_slab_Å": {"O1–Ru(s)": [2.12]}, "own_bonds_Å": {"O1–C2": 1.26, "C2–H3": 1.11, "C2–O4": 1.27}, "bader_charge_e": -0.39, "bader_charges_e": {"O1": -1.13, "C2": 1.57, "H3": 0.07, "O4": -1.09, "H5": 0.18}, "work_function_eV": {"the_layer_alone": 4.04, "with_it": 4.06}, "wavenumbers_cm-1": "1082i 51 70 93 214 293 309 656 691 937 964 1295 1318 1545 2941", "to_the_nearest_spectators_Å": ["O4–H(l) 2.67", "O4–H(l) 2.83", "O1–H(l) 3.00"], "structure_Å": "O1 0.00 0.00 2.05; C2 0.92 -0.39 2.82; H3 0.73 -0.29 3.91; O4 2.03 -0.90 2.47; H5 1.99 -1.00 1.15; Ru(s) 0.21 -0.14 -0.05; H(l) 3.81 -2.89 2.58; H(l) 4.58 -0.11 1.53; H(l) -1.72 -2.42 1.62"}}, "notes": ["Some of the clean face's values are from a cell of another width."], "doubts": ["The barrier to getting through the layer from the gas has no estimate here, and may be what limits this step."], "run_times": ["a search for a fragment's layers with the learned potential PET-MAD (240 atoms): 7,437 s on 16 vCPUs (AMD EPYC).", "anneals by molecular dynamics, and relaxations with a learned potential, and not DFT (142 atoms): 126 s on one shared H100.", "relaxations with a learned potential, and not DFT (142 atoms): 3 s on one shared H100.", "rev-vdW-DF2 relaxation of a slab in our DFT code, 4 runs (142 atoms): 330 to 714 s each on 16 vCPUs (AMD EPYC).", "rev-vdW-DF2 single point on a slab in our DFT code, with a search for lower electronic states, 4 runs (142 to 147 atoms): 78 to 812 s each on 16 vCPUs (AMD EPYC, Intel Xeon).", "a search for a fragment's poses with the learned potential PET-MAD (105 atoms): 786 s on 16 vCPUs (AMD EPYC).", "a search for a step's saddles with the learned potential PET-MAD, 3 runs (105 to 147 atoms): 2,076 to 5,623 s each on 16 vCPUs (Intel Xeon).", "a search for a fragment's poses among spectators with the learned potential PET-MAD (147 atoms): 1,171 s on 16 vCPUs (AMD EPYC).", "rev-vdW-DF2 search for a saddle and its ends in our DFT code, with the learned potential PET-MAD choosing the steps, 3 runs (147 atoms): 1,329 to 2,021 s each on 16 vCPUs (AMD EPYC, Intel Xeon).", "r²SCAN+rVV10 single point on a slab in our DFT code, with a search for lower electronic states, 2 runs (142 to 147 atoms): 228 to 1,121 s each on 16 vCPUs (AMD EPYC, Intel Xeon).", "optB88-vdW single point on a slab in our DFT code, with a search for lower electronic states, 2 runs (142 to 147 atoms): 67 to 242 s each on 16 vCPUs (AMD EPYC, Intel Xeon).", "RPBE single point on a slab in our DFT code, with a search for lower electronic states, 2 runs (142 to 147 atoms): 64 to 92 s each on 16 vCPUs (AMD EPYC, Intel Xeon).", "rev-vdW-DF2 force constants of an adsorbate by finite differences in our DFT code (147 atoms): 2,783 s on 16 vCPUs (Intel Xeon)."]}